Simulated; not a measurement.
{"formula": "CsNaMn2Br6", "space_group": "C2/c", "property": "orbital make-up of the electronic states", "method": {"name": "r²SCAN+U+rVV10 (U = 1.7 eV on Mn), with Löwdin's projections of the states", "program": "our DFT code", "known_error": "In our tests on eleven compounds of Cr to Ni, VASP's U, which acts on other orbitals than our DFT code's, gave the d states 1 to 9 points more of the valence edge, in one made the lowest empty state another band's, and moved the d states' centre up by up to 0.4 eV and the anion's p down by up to 0.6 in the five where those were compared, while another choice of orbitals often changes a share by 10 to 60% of itself."}, "notes": ["Our DFT code projects the states on free atoms' orbitals, made orthogonal by Löwdin's method, and our own script averages over energy, so counts and shares are approximate.", "A shell's centre is the mean energy of the middle 80% of its filled states, over all its element's atoms, and its marks are the means around their 10% and 90% points. Its count includes its share of the bonds, so a formally empty shell has one too.", "Energies are from the valence-band top, and states are counted down to −12 eV, or −17 for Cs 5p and Br 4p. A shell may have gaps between its marks, so its centre is a mean and needn't be a level. Weight in a distant band can pull a mark far out, and the centre too.", "The U lowers the filled states of the shell that it acts on and raises the empty ones, so these figures depend on its size.", "The shares of the highest filled and the lowest empty state are means over any states that are degenerate with them. Those within 0.3 eV can differ, since a flatter band nearby can outweigh that state.", "The rest of the states lies in shells that aren't named, such as most elements' outer s, or in no orbital, as between the atoms. At the lowest empty state it is so large that the named shells are a poor description. Most metals' empty p shells aren't projected on, so their neighbours' counts and shares take in part of that weight.", "The empty d shell of Cs isn't projected on, so the other atoms' shares take in part of that weight.", "These states are calculated without spin–orbit coupling, which would split Br 4p and Cs 5p.", "The remaining notes are on the crystal's structure and ground state.", "In our tests on five chlorides and bromides, the gap in r²SCAN with a U was up to 1.5 eV too narrow.", "r²SCAN+U+rVV10 can choose the wrong magnetic order, or give one to a crystal that really has none."], "structure": {"cell": {"a": 14.356, "b": 12.91, "c": 7.641, "beta": 106.28}, "sites": [["Cs", "4e", 0, 0.1919, 0.25], ["Na", "4e", 0, 0.5978, 0.25], ["Mn", "8f", 0.2167, 0.0959, 0.7721], ["Br", "8f", 0.1054, 0.423, 0.1357], ["Br", "8f", 0.1339, 0.0284, 0.0073], ["Br", "8f", 0.1592, 0.2744, 0.6858]], "relaxed_in": "r²SCAN+U+rVV10 (U = 1.7 eV on Mn)", "starting_structure": "a calculated one from the Alexandria database"}, "values": {"filled_shells": {"Cs 5p": {"electrons_per_atom": 6.0, "centre_eV": -6.45, "lower_mark_eV": -6.5, "upper_mark_eV": -6.3}, "Mn 3d": {"electrons_per_atom": 5.2, "centre_eV": -2.73, "lower_mark_eV": -3.5, "upper_mark_eV": -0.5}, "Br 4p": {"electrons_per_atom": 5.7, "centre_eV": -1.3, "lower_mark_eV": -3.1, "upper_mark_eV": -0.3}}, "shares_within_0.3_eV_of_the_valence_band_top_percent": {"Br 4p": 83, "Mn 3d": 16, "the rest": 2}, "shares_within_0.3_eV_of_the_conduction_band_bottom_percent": {"Mn 3d": 62, "Br 4p": 5, "the rest": 33}, "shares_of_the_highest_filled_state_percent": {"Br 4p": 80, "Mn 3d": 17, "the rest": 2}, "shares_of_the_lowest_empty_state_percent": {"Mn 3d": 10, "Br 4p": 5, "the rest": 85}}, "ground_state": {"method": "r²SCAN+U+rVV10", "program": "our DFT code", "energy_above_hull_meV_per_atom": 74, "magnetic_order": "antiferromagnetic"}, "notes_on_the_results": {"notes": ["The highest energy at which Cs 5p holds most of the states is −6.37 eV, and the next band begins 2.60 eV above that."]}, "run_times": {"this_property": ["Our DFT code, r²SCAN+U+rVV10 single point with density of states (20 atoms, 36 k-points, 288-point k-mesh for the density of states, spin-polarised): 7.8 min on 16 vCPUs (Intel Xeon)."]}}